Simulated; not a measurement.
{"formula": "Sr2Si5N8", "space_group": "Pmn2_1", "property": "vacancy", "of": {"defect": "Si vacancy", "site": ["Si", "4b", 0.2482, 0.6672, 0.1854], "charge": 0}, "method": {"name": "r²SCAN supercell, relaxed in a fixed cell", "program": "dft", "known_error": "In 25 pure metals the vacancy's energy was 0.3 eV from the measured one on average and up to 1.1 eV off, and five vacancies other than O's in compounds with a gap were 0.2 to 1.1 eV too low; no alloy or metallic compound was checked, and of magnetic compounds only two oxides, whose O vacancies were 0.3 and 0.9 eV too high."}, "notes": ["It is in a supercell of 120 atoms that repeats every 11.6 Å.", "In the compound the chemical potential of Si is at most its element's, and wherever it is lower, the vacancy costs less by as much.", "Only the neutral defect was calculated, though in a crystal with a gap a charged one may cost less.", "An element's sites are numbered in the order in which the structure lists them.", "The remaining notes are on the crystal's structure and ground state.", "The gap in r²SCAN is typically 20 to 30% too narrow, by our tests."], "caution": "Some of these results are doubtful; see the notes after them.", "values": {"formation_energy_with_its_atom_put_in_its_element_eV": 9.45, "element_as": "Si (space group Fd-3m)", "change_of_net_moment_muB": 0.0}, "structure": {"cell": {"a": 5.707, "b": 6.834, "c": 9.331}, "sites": [["Sr", "2a", 0, 0.117, 0], ["Sr", "2a", 0, 0.1285, 0.3682], ["Si", "2a", 0, 0.5801, 0.9071], ["Si", "2a", 0, 0.5982, 0.4663], ["Si", "2a", 0, 0.9453, 0.6907], ["Si", "4b", 0.2482, 0.6672, 0.1854], ["N", "2a", 0, 0.414, 0.5951], ["N", "2a", 0, 0.5746, 0.0965], ["N", "2a", 0, 0.8093, 0.8462], ["N", "2a", 0, 0.8255, 0.5299], ["N", "4b", 0.2473, 0.0872, 0.6964], ["N", "4b", 0.2494, 0.5559, 0.3573]], "relaxed_in": "r²SCAN", "starting_structure": "a calculated one from the Materials Project"}, "ground_state": {"method": "r²SCAN", "program": "dft", "energy_above_hull_meV_per_atom": 0, "magnetic_order": "none"}, "notes_on_the_results": {"notes": ["Of the sites that DFT relaxed, the cheapest is Si4. With no atom moved, it would take 13.39 eV in a run without spin, and perhaps far less with spin.", "Relaxing moves the nearest atoms: 4 N by between 0.63 Å inwards and 0.18 Å outwards. That counts only the distance from the site, and the whole move is up to 1.75 Å. The distances that shorten by 0.4 Å or more, to under 3.6 Å, are 1 N–Sr from 3.38 to 2.56 Å, 2 N–N from 2.84 to 1.53 Å, 1 N–Si from 3.81 to 2.34 Å, 1 N–Si from 4.34 to 2.75 Å, 2 N–Si from 3.31 to 2.89 Å, 1 N–N from 4.50 to 2.83 Å and 1 more, which may include new bonds.", "The crystal's gap in r²SCAN is 3.73 eV, and the vacancy leaves 2.0 electrons in it, about 0.8 eV above the valence band, and 2.0 empty states in it, about 3.0 eV above the valence band, and 2.0 empty states in it, about 3.3 eV above the valence band.", "A learned potential (PET-OMat) gave DFT its first guesses. It also pushed the atoms around this vacancy to look for other minima, and the lowest that it reached in that way led DFT to the form that counts. Such a search can miss a still lower one. 18 further starting structures for DFT, on three of the sites, had a new bond or two between the vacancy's anions. Those gave no clearly lower form. Also relaxed: Si4 from a starting structure with bonded anions, 0.09 eV higher (its largest move is N's 1.46 Å, its shortest new contact is N–N at 1.32 Å and its highest filled level lies about 0.4 eV above the valence band); Si2 from a pushed guess, 0.20 eV higher (its largest move is N's 1.35 Å and its shortest new contact is N–N at 1.27 Å); Si4 from a starting structure with bonded anions, 0.20 eV higher (its largest move is N's 1.47 Å and its shortest new contact is N–N at 1.28 Å); Si2 from the undistorted crystal, 0.23 eV higher; Si1 from a pushed guess, 0.27 eV higher; Si4 from a starting structure with bonded anions, 0.29 eV higher; Si2 from a starting structure with bonded anions, 0.68 eV higher; Si4 from the undistorted crystal, 0.78 eV higher; Si2 from a starting structure with bonded anions, 0.80 eV higher; Si4 from a starting structure with bonded anions, 0.83 eV higher; Si1 from a starting structure with bonded anions, 0.86 eV higher; Si1 from a starting structure with bonded anions, 1.15 eV higher; and 4 more. A further site was relaxed only with that potential, which puts Si3 higher, though it can misrank them."]}, "run_times": {"this_property": ["The learned potential PET-OMat, relaxations of a supercell with a vacancy (119 atoms, 4 defect positions): 5.4 min on 16 vCPUs (AMD EPYC).", "r²SCAN relaxation in a fixed cell, 36 runs (4 k-points): from 36 s (120 atoms, 6 steps) to 2.2 min (119 atoms, 28 steps) on 16 vCPUs (AMD EPYC), summing to 48 min.", "r²SCAN single point, 59 runs (119 atoms): from 27 s (4 k-points) to 2.3 min (16 k-points, spin-polarised) on 16 vCPUs (AMD EPYC), summing to 50 min.", "r²SCAN single point, 2 runs (30 atoms): 16 s (16 k-points) and 30 s (64 k-points) on 4 vCPUs (AMD EPYC).", "Together these used 28 vCPU-hours.", "Its runs, timed or not, include those on the perfect crystal, but not any shared ones behind its element's energy."]}}